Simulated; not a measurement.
{"formula": "Y2RhPtIn4", "space_group": "Amm2", "property": "electric field gradients and quadrupole couplings", "method": {"name": "r²SCAN", "program": "dft", "known_error": "These runs use's own PAW data, which differ from the ground state's."}, "notes": ["The gradients are for atoms at rest. Vzz is the tensor's principal value of largest size. A coupling is the size of eQVzz/h, for the isotope's tabulated quadrupole moment Q (Stone, IAEA, INDC(NDS)-0833, 2021). A site's number counts its element's sites in the structure's order.", "Spin–orbit coupling is left out, which can move the gradients at and beside Pt and In. In our tests it moved some heavy elements' by next to nothing, and Bi's in Bi₂Se₃ by over half.", "We haven't compared a gradient at Pt with measurement, so the known error doesn't cover it."], "caution": "Some of these results are doubtful; see the notes after them.", "structure": {"cell": {"a": 7.652, "b": 4.403, "c": 10.384}, "sites": [["Y", "2a", 0, 0, 0], ["Y", "2b", 0.5, 0, 0.1423], ["Rh", "2a", 0, 0, 0.2824], ["Pt", "2b", 0.5, 0, 0.8553], ["In", "4c", 0.1975, 0, 0.7105], ["In", "4c", 0.2973, 0, 0.4287]], "relaxed_in": "r²SCAN", "starting_structure": "a calculated one from the Open Quantum Materials Database"}, "values": {"sites": {"Y1": {"Vzz_1e21_V_per_m2": 8.07, "asymmetry": 0.93}, "Y2": {"Vzz_1e21_V_per_m2": 7.64, "asymmetry": 0.91}, "Rh": {"Vzz_1e21_V_per_m2": -3.02, "asymmetry": 0.07}, "Pt": {"Vzz_1e21_V_per_m2": 8.75, "asymmetry": 0.76, "Vzz_axis": "along a"}, "In1": {"Vzz_1e21_V_per_m2": 9.4, "asymmetry": 0.08, "isotope": "115In", "quadrupole_coupling_size_MHz": 175, "highest_NQR_line_MHz": 29.2}, "In2": {"Vzz_1e21_V_per_m2": 7.72, "asymmetry": 0.42, "isotope": "115In", "quadrupole_coupling_size_MHz": 144, "highest_NQR_line_MHz": 23.7}}}, "ground_state": {"method": "r²SCAN", "program": "dft", "energy_above_hull_meV_per_atom": 17, "magnetic_order": "none"}, "notes_on_the_results": {"notes": ["By Löwdin's projections in the DFT code, Pt's d orbitals hold 9.04 electrons, and dxy + dx²−y² − (dxz + dyz)/2 − dz² is +0.02, with z along the axis of Vzz. These counts move charge from anions to cations, so they compare only between sites with like neighbours, and to about 0.03 electron. A positive imbalance makes Vzz more positive, but uneven p orbitals, which aren't counted, often outweigh it.", "The gradient at Pt is what is left of large parts that cancel.", "At Y1, Y2, Rh, In1 and In2, a coarser mesh of k-points may change the gradient by up to a quarter, or by 0.04 × 10²¹ V/m² where it is small.", "Where the asymmetry is near 1, Vzz's sign and axis say little."]}, "run_times": {"this_property": ["r²SCAN single point with electric field gradients (8 atoms, 2,240 k-points): 1.8 min on 4 vCPUs (Intel Xeon).", "r²SCAN single point with electric field gradients on a coarser k-mesh as a check (8 atoms, 1,080 k-points): 59 s on 4 vCPUs (Intel Xeon).", "r²SCAN single point (8 atoms, 540 k-points): 46 s on 4 vCPUs (AMD EPYC).", "Together these used 14 vCPU-minutes."]}}